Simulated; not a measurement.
{"formula": "K2CeMnO4", "space_group": "P2/m", "property": "band gap and magnetic moments under pressure", "method": {"name": "r²SCAN+U (U = 1 eV on Ce and 1.7 eV on Mn), from cells of slightly less and more volume with the shape and atoms relaxed, at 0 K", "program": "dft", "known_error": "In our tests of r²SCAN on nine mostly stiff crystals without moments, the gap's dE/d ln V was on average 1.0 eV from the measured one and its dE/dP 7 meV per GPa, though a soft crystal's error per GPa can be many times that, and those tests say nothing of a magnet's slopes."}, "notes": ["The remaining notes are on the crystal's structure and ground state.", "In our tests on oxides of divalent Mn or Ni, the gap in r²SCAN with a U was mostly too narrow, by up to 1.8 eV.", "r²SCAN+U can choose the wrong magnetic order, or give one to a crystal that really has none."], "values": {"gap_slope_with_pressure_meV_per_GPa": -18.9, "gap_slope_with_log_volume_eV": 1.57, "least_direct_gap_slope_with_log_volume_eV": 1.55, "log_moment_slope_with_log_volume": 0.03, "hydrostatic_bulk_modulus_GPa": 83.0}, "structure": {"cell": {"a": 5.725, "b": 3.518, "c": 6.457, "beta": 107.45}, "sites": [["K", "1a", 0, 0, 0], ["K", "1e", 0.5, 0.5, 0], ["Ce", "1f", 0, 0.5, 0.5], ["Mn", "1g", 0.5, 0, 0.5], ["O", "2m", 0.2295, 0, 0.6899], ["O", "2n", 0.2634, 0.5, 0.3134]], "relaxed_in": "r²SCAN+U (U = 1 eV on Ce and 1.7 eV on Mn)", "starting_structure": "a calculated one from the Alexandria database"}, "ground_state": {"method": "r²SCAN+U", "program": "dft", "energy_above_hull_meV_per_atom": 50, "band_gap_eV": 1.56, "magnetic_order": "antiferromagnetic"}, "notes_on_the_results": {"notes": ["With 2% less and more volume (steps of 0.02 in ln V), and the shape and atoms relaxed, in the same magnetic order, the pressure changes by +1.74 and −1.58 GPa, which is a bulk modulus of 83.0 GPa. Each 1% of volume changes a by 0.35%, b by 0.26% and c by 0.35%, and the angles too.", "The r²SCAN+U gap changes by −31 meV when squeezed and by +32 meV when stretched, so dE/d ln V is 1.57 eV and dE/dP is −18.9 meV per GPa.", "The gap stays direct, so the least direct gap has nearly the same slope.", "The integral of the spin density's size, which is 0.62 μB per atom, changes by −0.06% when squeezed and by +0.06% when stretched, so d ln m/d ln V is 0.03."]}, "run_times": {"this_property": ["r²SCAN+U relaxation in a fixed cell, 7 runs (16 atoms, 144 k-points, spin-polarised): from 81 s (2 steps) to 3.8 min (4 steps) on 16 vCPUs (Intel Xeon), summing to 17 min.", "r²SCAN+U single point with band energies, 3 runs (16 atoms, 144 k-points, spin-polarised): from 23 s (bands at 63 k-points) to 74 s (bands at 45 k-points) on 16 vCPUs (Intel Xeon), summing to 2.3 min.", "Together these used 5.1 vCPU-hours."]}}